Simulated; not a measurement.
{"series": "Capture at the levels of Pt_Ga in zinc-blende GaAs", "what_changes": "the charge", "about": "These values are gathered from the members' own records, and the series may have further members that aren't given here. A pair of members is compared in the methods that have both. The methods disagree on it if two put it in opposite orders, each by more than any stated margin, and it's otherwise too close to tell if one is within that margin. Signs are counted likewise. A percentage is null where the mean size is within the margin. Agreement between methods doesn't show that they're right.", "quantities": [{"quantity": "the level above the valence band, in eV", "methods_and_checks": ["DFT, in supercells of 120 to 224 sites, with the screened hybrid HSE06, r²SCAN with 1/ε∞ of exact exchange (DD-r²SCAN), the middle-range hybrid HISS and plain r²SCAN. Each has its own band edges and its own curves, along the line between the two charges' minima. A small v is a vacancy. HSE06's levels passed their lab check, missing 55 measured ones, mostly in Si, Ge and GaN, by 0.13 eV on average (10% of the gap), while HISS's and r²SCAN's failed it. HSE06's differences within a host missed by 0.14 eV, nearly their own mean size, its only three in oxides were about 0.4 eV too shallow, and no gate oxide or silicon nitride was checked."], "members": [{"member": "(+1/0)", "note": "Its own record has further notes.", "DD-r²SCAN": 0.23}, {"member": "(0/-1)", "note": "Its own record has further notes.", "HSE06": 0.7, "DD-r²SCAN": 0.75, "HISS": 0.81, "r²SCAN": 0.6}, {"member": "(-1/-2)", "note": "Its own record has further notes.", "HSE06": 1.17, "DD-r²SCAN": 1.13, "HISS": 1.3, "r²SCAN": 0.95}]}, {"quantity": "the mean of the two charges' relaxation energies, in eV", "methods_and_checks": ["DFT, in supercells of 120 to 224 sites, with the screened hybrid HSE06, r²SCAN with 1/ε∞ of exact exchange (DD-r²SCAN), the middle-range hybrid HISS and plain r²SCAN. Each has its own band edges and its own curves, along the line between the two charges' minima. A small v is a vacancy. These missed their lab check: 20 in HSE06, mostly in GaN, were too large by 0.17 eV on average (53% of their mean), as an offset and not a factor, though changes within a host were good to 28%."], "members": [{"member": "(+1/0)", "note": "Its own record has further notes."}, {"member": "(0/-1)", "note": "Its own record has further notes."}, {"member": "(-1/-2)", "note": "Its own record has further notes."}]}, {"quantity": "the classical barrier to capturing an electron, in eV, where the level is in the gap and the curves give one under 2.5", "methods_and_checks": ["DFT, in supercells of 120 to 224 sites, with the screened hybrid HSE06, r²SCAN with 1/ε∞ of exact exchange (DD-r²SCAN), the middle-range hybrid HISS and plain r²SCAN. Each has its own band edges and its own curves, along the line between the two charges' minima. A small v is a vacancy. These missed their lab check: half of 16 in HSE06 were 0.12 to 2.3 eV where the measured activation energy is under 0.09, so a high one doesn't show that the real capture is slow."], "members": [{"member": "(+1/0)", "note": "Its own record has further notes."}, {"member": "(0/-1)", "note": "Its own record has further notes. r²SCAN's rests on an extended curve."}, {"member": "(-1/-2)", "note": "Its own record has further notes.", "HSE06": 0.0, "DD-r²SCAN": 0.0, "HISS": 0.09, "r²SCAN": 0.04}]}, {"quantity": "the classical barrier to capturing a hole, in eV, where the level is in the gap and the curves give one under 2.5", "methods_and_checks": ["DFT, in supercells of 120 to 224 sites, with the screened hybrid HSE06, r²SCAN with 1/ε∞ of exact exchange (DD-r²SCAN), the middle-range hybrid HISS and plain r²SCAN. Each has its own band edges and its own curves, along the line between the two charges' minima. A small v is a vacancy. These missed their lab check: half of 16 in HSE06 were 0.12 to 2.3 eV where the measured activation energy is under 0.09, so a high one doesn't show that the real capture is slow."], "members": [{"member": "(+1/0)", "note": "Its own record has further notes. HSE06's, DD-r²SCAN's, HISS's and r²SCAN's rest on an extended curve.", "HSE06": 0.04, "DD-r²SCAN": 0.09, "HISS": 0.02, "r²SCAN": 0.03}, {"member": "(0/-1)", "note": "Its own record has further notes. HSE06's, DD-r²SCAN's, HISS's and r²SCAN's rest on an extended curve."}, {"member": "(-1/-2)", "note": "Its own record has further notes. HSE06's is not found, as the level stops moving."}]}]}